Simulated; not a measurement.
{"property": "core-level binding energies and their shifts (XPS)", "surface": "bare Ru(0001)", "species": "O2 (oxygen), adsorbed whole. 1 of its O is bonded to 1 Ru of the surface; 1 of its O is bonded to 2 Ru of the surface.", "structure_from": "r²SCAN+rVV10 in our DFT code relaxed it, after a search with a learned potential. It's the lowest structure found in which the adsorbate stays whole, but the search also met a lower product of a reaction. In that functional it lies at -2.27 eV from the clean slab and the free adsorbate.", "series": ["Core levels after adsorption of light diatomic gases on bare Ru(0001), changing the molecule", "Core levels after adsorption of oxidants on bare Ru(0001), changing the oxidant", "Core levels after adsorption of O2 on the close-packed faces of bare metals, changing the metal", "Core levels after adsorption of O2 on the metals, nitrides and oxides that meet in selective deposition, changing the surface", "Core levels after adsorption of O2 on Ru(0001), changing how the surface is ended"], "slab": "The slab was cut from the bulk crystal, with 4 atomic layers. The lowest 2 are held at the bulk's places. Here its cell has 64 Ru and 2 O in all, on 1.01 nm², which makes 0.99 of the added species per nm².", "definition": "A binding energy is the energy that takes one electron out of that atom's core shell, with the other electrons relaxed and the nuclei held, as in the main line of an X-ray photoelectron spectrum (XPS). It counts from the Fermi level. For a shift from a gas, the clean face's work function is added. A shift is this line less the other, so that a positive one is a higher binding energy. Its initial-state part is the change in the depth of the shell's Kohn–Sham level without a hole, and its final-state part is the rest, which is negative where the hole is better screened. Satellites, multiplets and vibrations are left out.", "method": "Plane-wave PAW DFT in VASP 6.6.1, in r²SCAN, RPBE and PBEsol, all on that one structure, with a cutoff of 450 eV, real-space projectors, Gaussian smearing of 0.15 eV, a shifted 3×3 mesh, and the Coulomb kernel cut off across the vacuum. The PAW files are Ru and O. Each energy is the difference of two self-consistent total energies, with and without the hole (ΔSCF). The hole is spherical and has no spin, and the rest of the core is frozen. The runs have no spin. The electron goes to the Fermi level. Our own classical correction, for a charge and its mirror image with the calculated dipole, takes out the repulsion of the hole's periodic images. Charges are Bader's, from critic2, and count the hole's own. They're only a rough guide to a shift, since a hole makes its atom's basin swell, and the border between two atoms of one element moves easily. So a species' gain of Bader electrons overstates what the hole draws from the slab, most of all where its atom is bonded to the surface. A bond here is a distance within about 0.4 Å of the sum of two covalent radii.", "scale": "The calculation gives only differences, so each functional is made to match one measured line of each element, which no shift depends on: O 1s at 539.9 eV in H2O gas (as given by Ozaki et al., 2016); Ru 3d5/2 at 280 eV from the Fermi level in ruthenium (as given by the X-Ray Data Booklet).", "known_errors": "Our lab check was on faces of metals, clean and with atoms or small molecules. r²SCAN missed 19 measured shifts of the substrate's own top atoms by 0.07 eV on average, or 20% of their mean size (RPBE by 0.06 eV and PBEsol by 0.06 eV), and by 0.1 at most, and had the right sign in 15 of the 15 of 0.2 eV or more. It missed 34 binding energies by 0.20 eV on average, or 0.05% (RPBE by 0.26 eV and PBEsol by 0.27 eV), and by 0.7 at most. In a change of those from one species or surface to another it missed by 0.29 eV, or 23% of the changes' mean size. That met our own marks. On the molecules by which we chose the PAW files, r²SCAN's shifts differed on average from those of all-electron PySCF, whose whole core relaxes, by 0.03 eV for O (2%; 8 molecules; 0.05 eV in the final-state part alone) and 0.34 eV for Ru (5%; 3 molecules; 0.07 eV in the final-state part alone). In tests on Al, Cu or Ru, a line moved by 0.02 eV on average and 0.07 at most with the holes twice as far apart, at the same coverage (6 holes, in PBEsol); by 0.01 eV on average and 0.02 at most with a finer k-mesh (6 holes, in PBEsol); by 0.04 eV on average and 0.14 at most with a cutoff of 600 eV and exact projectors (6 holes, in r²SCAN). At the top of a tall species the holes' distance moved one by 0.11 eV. No thicker slab of a metal was tested. No shift of a surface species from a free molecule was checked against measurements, and such a one also has the error of the face's vacuum level. The lines are for this coverage, and include the field of the species in the other cells. In three PBEsol tests outside metals, a quarter of the coverage moved a line by 0.14 to 0.37 eV, or 14 to 27% of the species' change to the vacuum level. A line also depends on its structure: bonds 0.02 Å shorter moved one molecule's Hf 4f by 0.22 eV.", "substrate": {"about": "Its own lines are of a hole in a supercell of 96 atoms of the bulk crystal, at the slab's calculated lattice. The scales' crystals have lattices of their own, so even a pure metal's line can differ a little from the one that sets its scale.", "binding_energy_eV": {"Ru 3d5/2": {"r²SCAN": 279.99, "RPBE": 280.0, "PBEsol": 279.99}}, "clean_face's_work_function_eV": {"r²SCAN": 5.05, "RPBE": 4.87, "PBEsol": 5.17}, "work_function_with_the_species_in_r²SCAN_eV": 5.31}, "lines": [{"line": "O 1s", "atom": "O1", "which_is": "O in O2, bonded to O, and to 2 Ru of the surface", "atoms_like_it_with_itself": 1, "bond_lengths_ang": {"O": [1.47], "surface Ru": [2.09, 2.1]}, "height_over_the_clean_face's_outermost_heavy_atom_ang": 1.6, "binding_energy_eV": {"r²SCAN": 531.04, "RPBE": 531.12, "PBEsol": 531.33}, "shifts": [{"from": "free H2O's O bonded to 2 H", "eV": {"r²SCAN": -3.82, "RPBE": -3.91, "PBEsol": -3.4}, "initial-state_part_in_r²SCAN_eV": 2.64, "final-state_part_in_r²SCAN_eV": -6.46}], "in_r²SCAN": {"bader_charge_without_and_with_the_hole_e": [-0.48, -0.39], "species'_gain_of_bader_electrons_with_the_hole": 0.85, "correction_for_the_hole's_images_already_included_eV": 0.0}}, {"line": "O 1s", "atom": "O2", "which_is": "O in O2, bonded to O, and to Ru of the surface", "atoms_like_it_with_itself": 1, "bond_lengths_ang": {"O": [1.47], "surface Ru": [1.95]}, "height_over_the_clean_face's_outermost_heavy_atom_ang": 1.9, "binding_energy_eV": {"r²SCAN": 530.28, "RPBE": 530.34, "PBEsol": 530.5}, "shifts": [{"from": "free H2O's O bonded to 2 H", "eV": {"r²SCAN": -4.58, "RPBE": -4.69, "PBEsol": -4.22}, "initial-state_part_in_r²SCAN_eV": 1.96, "final-state_part_in_r²SCAN_eV": -6.54}], "in_r²SCAN": {"bader_charge_without_and_with_the_hole_e": [-0.42, -0.35], "species'_gain_of_bader_electrons_with_the_hole": 0.85, "correction_for_the_hole's_images_already_included_eV": 0.0}}, {"line": "Ru 3d5/2", "atom": "Ru3", "which_is": "surface Ru bonded to 9 Ru, and to O of the species", "atoms_like_it_with_itself": 3, "bond_lengths_ang": {"Ru": "2.59 to 2.76", "species O": [2.09]}, "height_over_the_clean_face's_outermost_heavy_atom_ang": 0.0, "binding_energy_eV": {"r²SCAN": 279.81, "RPBE": 279.81, "PBEsol": 279.83}, "shifts": [{"from": "the substrate's own line", "eV": {"r²SCAN": -0.19, "RPBE": -0.19, "PBEsol": -0.16}, "initial-state_part_in_r²SCAN_eV": -0.11, "final-state_part_in_r²SCAN_eV": -0.08}], "in_r²SCAN": {"bader_charge_without_and_with_the_hole_e": [0.17, -0.12], "range_of_the_like_atoms'_initial-state_shifts_from_this_one_eV": [-0.01, 0.08], "correction_for_the_hole's_images_already_included_eV": 0.0}}], "agreement_of_the_functionals": {"shifts_whose_sign_they_agree_on": 3, "shifts_whose_sign_they_disagree_on": 0, "their_mean_span": "0.34 eV, or 12% of the shifts' mean size"}, "clean_face's_top_atoms'_binding_energies_in_r²SCAN_eV": ["Ru bonded to 9 Ru, 0.0 Å deep: 279.65", "Ru bonded to 12 Ru, 2.0 Å deep: 280.16"], "structure": {"about": "In Å, with z along the outward normal. The atoms with lines are numbered, and the rest of the species and the slab's nearest atoms follow.", "cell_ang": [[10.788, 0.0, 0.0], [-5.394, 9.343, 0.0], [0.0, 0.0, 19.0]], "atoms": ["O1 0.00 0.00 0.00", "O2 -0.03 1.45 0.23", "Ru3 1.33 -0.23 -1.59", "Ru 0.00 2.17 -1.58", "Ru -1.35 -0.23 -1.59", "Ru 1.36 -1.76 -3.68", "Ru 0.00 0.58 -3.72", "Ru 2.70 0.57 -3.69", "Ru 2.70 -2.54 -1.64", "Ru 4.03 -0.21 -1.64", "Ru 0.00 -2.58 -1.65", "Ru 2.73 2.16 -1.65", "Ru -2.73 2.16 -1.65"]}, "run_times": ["the ground state of a slab in VASP, in PBEsol and then RPBE and then r²SCAN (66 atoms): 1,018 s on 16 vCPUs (AMD EPYC).", "a core hole of a slab in VASP, in PBEsol and then RPBE and then r²SCAN, 3 runs (66 atoms): 1,501 to 1,695 s each on 16 vCPUs (AMD EPYC)."]}